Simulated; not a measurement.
{"formula": "Pt5Sn2", "space_group": "P4/mmm", "property": "Mössbauer parameters", "of": {"nucleus": "119Sn"}, "method": {"name": "r²SCAN", "program": "dft", "known_error": "In our tests its isomer shifts missed 27 measured ones by 0.12 mm/s on average, and its splittings were typically a quarter off, and too large for tin(II)."}, "notes": ["The parameters are for atoms at rest. Velocities are for the γ ray of 23.87 keV. The splitting has the sign of eQVzz, for the excited level's tabulated quadrupole moment Q of −132 mb (Stone, IAEA, INDC(NDS)-0833, 2021). A site's number counts its element's sites in the structure's order.", "The isomer shift is against CaSnO₃ or SnO₂, from the density at the nucleus by a straight line that is fitted to the measured shifts of 27 sites. How well it ranks similar crystals hasn't been tested.", "Spin–orbit coupling is left out, which can move the gradients at and beside Pt and Sn. In our tests it moved some heavy elements' by next to nothing, and Bi's in Bi₂Se₃ by over half."], "values": {"sites": {"Sn1": {"isomer_shift_mm_per_s": 1.27, "quadrupole_splitting_mm_per_s": 0.33, "Vzz_1e21_V_per_m2": -4.01, "asymmetry": 0, "Vzz_axis": "along c"}, "Sn2": {"isomer_shift_mm_per_s": 1.3, "quadrupole_splitting_mm_per_s": 0.11, "Vzz_1e21_V_per_m2": -1.32, "asymmetry": 0, "Vzz_axis": "along c"}}, "mean_isomer_shift_mm_per_s": 1.28}, "structure": {"cell": {"a": 4.023, "c": 7.595}, "sites": [["Pt", "1a", 0, 0, 0], ["Pt", "4i", 0, 0.5, 0.2622], ["Sn", "1b", 0, 0, 0.5], ["Sn", "1c", 0.5, 0.5, 0]], "relaxed_in": "r²SCAN", "starting_structure": "a calculated one from the Open Quantum Materials Database"}, "ground_state": {"method": "r²SCAN", "program": "dft", "energy_above_hull_meV_per_atom": 34, "magnetic_order": "none"}, "notes_on_the_results": {"notes": ["By Löwdin's projections, Sn1's valence shell holds 1.36 s and 2.85 p electrons, of which the p orbital along the axis of Vzz holds 0.99 electrons, and the two across it 0.93 each on average; Sn2's valence shell holds 1.41 s and 2.61 p electrons, of which the p orbital along the axis of Vzz holds 0.90 electrons, and the two across it 0.85 each on average. These counts move charge from anions to cations, so they compare only between sites with like neighbours, and to about 0.03 electron. In our tests an imbalance of under 0.2 electron followed the gradient poorly. In a few test crystals an s electron was worth about +3.6 mm/s of shift, and a p electron −0.4."]}, "run_times": {"this_property": ["r²SCAN single point with electric field gradients (7 atoms, 3,150 k-points): 15 s on 16 vCPUs (AMD EPYC).", "r²SCAN single point with electric field gradients (7 atoms, 1,452 k-points): 21 s on 4 vCPUs (AMD EPYC).", "r²SCAN single point (7 atoms, 720 k-points): 21 s on 4 vCPUs (AMD EPYC).", "Together these used 6.8 vCPU-minutes."]}}